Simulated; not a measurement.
{"series": "A film of wurtzite Al₀.₆₇Sc₀.₃₃N (0001), 8 cation planes thick, at the polar bulk's lattice, between two like electrodes, with Mo in place of the metal of the electrode's first plane at the top face", "what_changes": "both electrodes", "about": "These values are gathered from the members' own records, and the series may have further members that aren't given here. A pair of members is compared in the methods that have both. The methods disagree on it if two put it in opposite orders, each by more than any stated margin, and it's otherwise too close to tell if one is within that margin. Signs are counted likewise. A percentage is null where the mean size is within the margin. Agreement between methods doesn't show that they're right.", "quantities": [{"quantity": "the electron barrier at the top electrode, with the polarisation pointing towards it, with HSE06's band edges, in eV", "methods_and_checks": ["Each is a shorted, periodic stack at 0 K, relaxed in r²SCAN+rVV10 in VASP from one domain, with interfaces that the learned potential PET-MAD proposed. The other methods are single points on that structure. The electrodes are strained onto the film, by amounts and in cells that can differ between members. An alloy is one ordered arrangement. A stack with an electrode of pure Fe, Co or Ni has collinear spin, and any other has no spin, even if it's magnetic. A barrier is the distance from the Fermi level to the film's band edge, extrapolated to its outermost cations along the straight line of the electrostatic potential at its middle's atoms, whose slope is the field. In a polar (001) fluorite that line is fitted with a tail from each face, which falls to 31% a plane, so its field is the one that the middle would have without the faces' distortions. The values with HSE06's edges are r²SCAN+rVV10's, moved by HSE06's shift of the edge in the film's bulk, so for one bulk their changes are r²SCAN+rVV10's own. These ideal interfaces miss our marks against measured ones, which are rough, oxidised and full of defects. Our 52 barriers with HSE06's edges are a mean of 0.6 eV (28%) off, counting three that we couldn't calculate as wholly wrong, and their changes between electrodes 0.47 eV (94%), with 71% of signs right. In GaN the Fermi level always came out too near the valence band, by up to 1.2 eV. In our own tests, HSE06 in the whole stack differed from its edges alone by a mean of 0.15 eV, and by up to 0.7 (25%). An electrode twice as thick moved two stacks' barriers by up to 0.07 eV (3%), and Quantum ESPRESSO matched VASP's PBEsol barriers to a mean of 0.01 eV (under 1%). Faces of nearly the same energy can have very different barriers, and the search can miss a lower one. Between HfO₂, Hf₀.₅Zr₀.₅O₂ and ZrO₂ on one electrode, beyond the usual shift between those films, 30% of the barriers differed by over 0.25 eV (14% of their mean), and the worst by 2.5 eV, which can reverse the change on switching. So such a difference may come from the face that was found, and not from the film or electrode."], "members": [{"member": "Pt(111)", "note": "Its cell has 28 Å², with an electrode strained by up to 2%. It has doubts on a distorted electrode.", "HSE06's edges on r²SCAN+rVV10's line-up": 1.83}, {"member": "Ti-ended TiN(111)", "note": "Its cell has 28 Å², with an electrode strained by up to 6%. It has doubts on a distorted electrode.", "HSE06's edges on r²SCAN+rVV10's line-up": 2.03}]}, {"quantity": "the electron barrier at the top electrode, with the polarisation pointing towards it, in eV", "methods_and_checks": ["Each is a shorted, periodic stack at 0 K, relaxed in r²SCAN+rVV10 in VASP from one domain, with interfaces that the learned potential PET-MAD proposed. The other methods are single points on that structure. The electrodes are strained onto the film, by amounts and in cells that can differ between members. An alloy is one ordered arrangement. A stack with an electrode of pure Fe, Co or Ni has collinear spin, and any other has no spin, even if it's magnetic. A barrier is the distance from the Fermi level to the film's band edge, extrapolated to its outermost cations along the straight line of the electrostatic potential at its middle's atoms, whose slope is the field. In a polar (001) fluorite that line is fitted with a tail from each face, which falls to 31% a plane, so its field is the one that the middle would have without the faces' distortions. These ideal interfaces miss our marks against measured ones, which are rough, oxidised and full of defects. Our 52 barriers with HSE06's edges are a mean of 0.6 eV (28%) off, counting three that we couldn't calculate as wholly wrong, and their changes between electrodes 0.47 eV (94%), with 71% of signs right. In GaN the Fermi level always came out too near the valence band, by up to 1.2 eV. In our own tests, HSE06 in the whole stack differed from its edges alone by a mean of 0.15 eV, and by up to 0.7 (25%). An electrode twice as thick moved two stacks' barriers by up to 0.07 eV (3%), and Quantum ESPRESSO matched VASP's PBEsol barriers to a mean of 0.01 eV (under 1%). Faces of nearly the same energy can have very different barriers, and the search can miss a lower one. Between HfO₂, Hf₀.₅Zr₀.₅O₂ and ZrO₂ on one electrode, beyond the usual shift between those films, 30% of the barriers differed by over 0.25 eV (14% of their mean), and the worst by 2.5 eV, which can reverse the change on switching. So such a difference may come from the face that was found, and not from the film or electrode."], "members": [{"member": "Pt(111)", "note": "Its cell has 28 Å², with an electrode strained by up to 2%. It has doubts on a distorted electrode.", "r²SCAN+rVV10": 1.49, "PBEsol": 1.21, "LDA": 1.16, "RPBE": 1.32, "TASK": 1.87}, {"member": "Ti-ended TiN(111)", "note": "Its cell has 28 Å², with an electrode strained by up to 6%. It has doubts on a distorted electrode.", "r²SCAN+rVV10": 1.69, "PBEsol": 1.4, "LDA": 1.35, "RPBE": 1.52, "TASK": 2.08}], "agreement": {"margin": 0.05, "all methods": {"on_each_member's_sign": {"agree": 2, "disagree": 0}, "on_each_pair's_order": {"agree": 1, "disagree": 0}}, "PBEsol against r²SCAN+rVV10": {"on_each_member's_sign": {"agree": 2, "disagree": 0}, "on_each_pair's_order": {"agree": 1, "disagree": 0}, "mean_difference": -0.285, "mean_absolute_difference_as_percent_of_the_mean_size": 17.9, "mean_absolute_difference_in_changes_between_members_as_percent_of_their_mean_size": 5.0}, "LDA against r²SCAN+rVV10": {"on_each_member's_sign": {"agree": 2, "disagree": 0}, "on_each_pair's_order": {"agree": 1, "disagree": 0}, "mean_difference": -0.335, "mean_absolute_difference_as_percent_of_the_mean_size": 21.1, "mean_absolute_difference_in_changes_between_members_as_percent_of_their_mean_size": 5.0}, "RPBE against r²SCAN+rVV10": {"on_each_member's_sign": {"agree": 2, "disagree": 0}, "on_each_pair's_order": {"agree": 1, "disagree": 0}, "mean_difference": -0.17, "mean_absolute_difference_as_percent_of_the_mean_size": 10.7, "mean_absolute_difference_in_changes_between_members_as_percent_of_their_mean_size": 0.0}, "TASK against r²SCAN+rVV10": {"on_each_member's_sign": {"agree": 2, "disagree": 0}, "on_each_pair's_order": {"agree": 1, "disagree": 0}, "mean_difference": 0.385, "mean_absolute_difference_as_percent_of_the_mean_size": 24.2, "mean_absolute_difference_in_changes_between_members_as_percent_of_their_mean_size": 5.0}}}, {"quantity": "the electron barrier at the top electrode, with the polarisation pointing away from it, with HSE06's band edges, in eV", "methods_and_checks": ["Each is a shorted, periodic stack at 0 K, relaxed in r²SCAN+rVV10 in VASP from one domain, with interfaces that the learned potential PET-MAD proposed. The other methods are single points on that structure. The electrodes are strained onto the film, by amounts and in cells that can differ between members. An alloy is one ordered arrangement. A stack with an electrode of pure Fe, Co or Ni has collinear spin, and any other has no spin, even if it's magnetic. A barrier is the distance from the Fermi level to the film's band edge, extrapolated to its outermost cations along the straight line of the electrostatic potential at its middle's atoms, whose slope is the field. In a polar (001) fluorite that line is fitted with a tail from each face, which falls to 31% a plane, so its field is the one that the middle would have without the faces' distortions. The values with HSE06's edges are r²SCAN+rVV10's, moved by HSE06's shift of the edge in the film's bulk, so for one bulk their changes are r²SCAN+rVV10's own. These ideal interfaces miss our marks against measured ones, which are rough, oxidised and full of defects. Our 52 barriers with HSE06's edges are a mean of 0.6 eV (28%) off, counting three that we couldn't calculate as wholly wrong, and their changes between electrodes 0.47 eV (94%), with 71% of signs right. In GaN the Fermi level always came out too near the valence band, by up to 1.2 eV. In our own tests, HSE06 in the whole stack differed from its edges alone by a mean of 0.15 eV, and by up to 0.7 (25%). An electrode twice as thick moved two stacks' barriers by up to 0.07 eV (3%), and Quantum ESPRESSO matched VASP's PBEsol barriers to a mean of 0.01 eV (under 1%). Faces of nearly the same energy can have very different barriers, and the search can miss a lower one. Between HfO₂, Hf₀.₅Zr₀.₅O₂ and ZrO₂ on one electrode, beyond the usual shift between those films, 30% of the barriers differed by over 0.25 eV (14% of their mean), and the worst by 2.5 eV, which can reverse the change on switching. So such a difference may come from the face that was found, and not from the film or electrode."], "members": [{"member": "Pt(111)", "note": "Its cell has 28 Å², with an electrode strained by up to 2%. It has doubts on a distorted electrode.", "HSE06's edges on r²SCAN+rVV10's line-up": 1.13}, {"member": "Ti-ended TiN(111)", "note": "Its cell has 28 Å², with an electrode strained by up to 6%. It has doubts on a distorted electrode.", "HSE06's edges on r²SCAN+rVV10's line-up": 1.22}]}, {"quantity": "the electron barrier at the top electrode, with the polarisation pointing away from it, in eV", "methods_and_checks": ["Each is a shorted, periodic stack at 0 K, relaxed in r²SCAN+rVV10 in VASP from one domain, with interfaces that the learned potential PET-MAD proposed. The other methods are single points on that structure. The electrodes are strained onto the film, by amounts and in cells that can differ between members. An alloy is one ordered arrangement. A stack with an electrode of pure Fe, Co or Ni has collinear spin, and any other has no spin, even if it's magnetic. A barrier is the distance from the Fermi level to the film's band edge, extrapolated to its outermost cations along the straight line of the electrostatic potential at its middle's atoms, whose slope is the field. In a polar (001) fluorite that line is fitted with a tail from each face, which falls to 31% a plane, so its field is the one that the middle would have without the faces' distortions. These ideal interfaces miss our marks against measured ones, which are rough, oxidised and full of defects. Our 52 barriers with HSE06's edges are a mean of 0.6 eV (28%) off, counting three that we couldn't calculate as wholly wrong, and their changes between electrodes 0.47 eV (94%), with 71% of signs right. In GaN the Fermi level always came out too near the valence band, by up to 1.2 eV. In our own tests, HSE06 in the whole stack differed from its edges alone by a mean of 0.15 eV, and by up to 0.7 (25%). An electrode twice as thick moved two stacks' barriers by up to 0.07 eV (3%), and Quantum ESPRESSO matched VASP's PBEsol barriers to a mean of 0.01 eV (under 1%). Faces of nearly the same energy can have very different barriers, and the search can miss a lower one. Between HfO₂, Hf₀.₅Zr₀.₅O₂ and ZrO₂ on one electrode, beyond the usual shift between those films, 30% of the barriers differed by over 0.25 eV (14% of their mean), and the worst by 2.5 eV, which can reverse the change on switching. So such a difference may come from the face that was found, and not from the film or electrode."], "members": [{"member": "Pt(111)", "note": "Its cell has 28 Å², with an electrode strained by up to 2%. It has doubts on a distorted electrode.", "r²SCAN+rVV10": 0.79, "PBEsol": 0.58, "LDA": 0.55, "RPBE": 0.68, "TASK": 1.1}, {"member": "Ti-ended TiN(111)", "note": "Its cell has 28 Å², with an electrode strained by up to 6%. It has doubts on a distorted electrode.", "r²SCAN+rVV10": 0.88, "PBEsol": 0.67, "LDA": 0.64, "RPBE": 0.76, "TASK": 1.19}], "agreement": {"margin": 0.05, "all methods": {"on_each_member's_sign": {"agree": 2, "disagree": 0}, "on_each_pair's_order": {"agree": 1, "disagree": 0}}, "PBEsol against r²SCAN+rVV10": {"on_each_member's_sign": {"agree": 2, "disagree": 0}, "on_each_pair's_order": {"agree": 1, "disagree": 0}, "mean_difference": -0.21, "mean_absolute_difference_as_percent_of_the_mean_size": 25.1, "mean_absolute_difference_in_changes_between_members_as_percent_of_their_mean_size": 0.0}, "LDA against r²SCAN+rVV10": {"on_each_member's_sign": {"agree": 2, "disagree": 0}, "on_each_pair's_order": {"agree": 1, "disagree": 0}, "mean_difference": -0.24, "mean_absolute_difference_as_percent_of_the_mean_size": 28.7, "mean_absolute_difference_in_changes_between_members_as_percent_of_their_mean_size": 0.0}, "RPBE against r²SCAN+rVV10": {"on_each_member's_sign": {"agree": 2, "disagree": 0}, "on_each_pair's_order": {"agree": 1, "disagree": 0}, "mean_difference": -0.115, "mean_absolute_difference_as_percent_of_the_mean_size": 13.8, "mean_absolute_difference_in_changes_between_members_as_percent_of_their_mean_size": 11.1}, "TASK against r²SCAN+rVV10": {"on_each_member's_sign": {"agree": 2, "disagree": 0}, "on_each_pair's_order": {"agree": 1, "disagree": 0}, "mean_difference": 0.31, "mean_absolute_difference_as_percent_of_the_mean_size": 37.1, "mean_absolute_difference_in_changes_between_members_as_percent_of_their_mean_size": 0.0}}}, {"quantity": "the upward polarisation in the film's middle, as a share of the bulk's at the same strain, after relaxing from the upward state", "methods_and_checks": ["Each is a shorted, periodic stack at 0 K, relaxed in r²SCAN+rVV10 in VASP from one domain, with interfaces that the learned potential PET-MAD proposed. The other methods are single points on that structure. The electrodes are strained onto the film, by amounts and in cells that can differ between members. An alloy is one ordered arrangement. A stack with an electrode of pure Fe, Co or Ni has collinear spin, and any other has no spin, even if it's magnetic. The barriers' changes on switching also miss our mark. Eight are a mean of 0.7 eV (130%) from measured ones, which is worse than guessing no change. SrRuO₃'s screening length on BaTiO₃ is 2.1 and 3.4 times two measured ones. An electrode twice as thick moved two stacks' changes by 0.05 eV (14 and 10%). Faces of nearly the same energy can have very different barriers, and the search can miss a lower one. Between HfO₂, Hf₀.₅Zr₀.₅O₂ and ZrO₂ on one electrode, beyond the usual shift between those films, 30% of the barriers differed by over 0.25 eV (14% of their mean), and the worst by 2.5 eV, which can reverse the change on switching. So such a difference may come from the face that was found, and not from the film or electrode."], "members": [{"member": "Pt(111)", "note": "Its cell has 28 Å², with an electrode strained by up to 2%. It has doubts on a distorted electrode.", "r²SCAN+rVV10": 0.98}, {"member": "Ti-ended TiN(111)", "note": "Its cell has 28 Å², with an electrode strained by up to 6%. It has doubts on a distorted electrode.", "r²SCAN+rVV10": 1.05}]}, {"quantity": "the downward polarisation in the film's middle, as a share of the bulk's at the same strain, after relaxing from the downward state", "methods_and_checks": ["Each is a shorted, periodic stack at 0 K, relaxed in r²SCAN+rVV10 in VASP from one domain, with interfaces that the learned potential PET-MAD proposed. The other methods are single points on that structure. The electrodes are strained onto the film, by amounts and in cells that can differ between members. An alloy is one ordered arrangement. A stack with an electrode of pure Fe, Co or Ni has collinear spin, and any other has no spin, even if it's magnetic. The barriers' changes on switching also miss our mark. Eight are a mean of 0.7 eV (130%) from measured ones, which is worse than guessing no change. SrRuO₃'s screening length on BaTiO₃ is 2.1 and 3.4 times two measured ones. An electrode twice as thick moved two stacks' changes by 0.05 eV (14 and 10%). Faces of nearly the same energy can have very different barriers, and the search can miss a lower one. Between HfO₂, Hf₀.₅Zr₀.₅O₂ and ZrO₂ on one electrode, beyond the usual shift between those films, 30% of the barriers differed by over 0.25 eV (14% of their mean), and the worst by 2.5 eV, which can reverse the change on switching. So such a difference may come from the face that was found, and not from the film or electrode."], "members": [{"member": "Pt(111)", "note": "Its cell has 28 Å², with an electrode strained by up to 2%. It has doubts on a distorted electrode.", "r²SCAN+rVV10": 1.07}, {"member": "Ti-ended TiN(111)", "note": "Its cell has 28 Å², with an electrode strained by up to 6%. It has doubts on a distorted electrode.", "r²SCAN+rVV10": 1.04}]}, {"quantity": "the top electrode's electron barrier with the polarisation pointing away from it, less that with it pointing towards it, in eV", "methods_and_checks": ["Each is a shorted, periodic stack at 0 K, relaxed in r²SCAN+rVV10 in VASP from one domain, with interfaces that the learned potential PET-MAD proposed. The other methods are single points on that structure. The electrodes are strained onto the film, by amounts and in cells that can differ between members. An alloy is one ordered arrangement. A stack with an electrode of pure Fe, Co or Ni has collinear spin, and any other has no spin, even if it's magnetic. A barrier is the distance from the Fermi level to the film's band edge, extrapolated to its outermost cations along the straight line of the electrostatic potential at its middle's atoms, whose slope is the field. In a polar (001) fluorite that line is fitted with a tail from each face, which falls to 31% a plane, so its field is the one that the middle would have without the faces' distortions. A cubic electrode on a perovskite starts from one registry in both polarities, and otherwise each polarity has its own lowest interfaces. A change in their bonding can outweigh the imperfect screening, and reverse the sign. The barriers' changes on switching also miss our mark. Eight are a mean of 0.7 eV (130%) from measured ones, which is worse than guessing no change. SrRuO₃'s screening length on BaTiO₃ is 2.1 and 3.4 times two measured ones. An electrode twice as thick moved two stacks' changes by 0.05 eV (14 and 10%). Faces of nearly the same energy can have very different barriers, and the search can miss a lower one. Between HfO₂, Hf₀.₅Zr₀.₅O₂ and ZrO₂ on one electrode, beyond the usual shift between those films, 30% of the barriers differed by over 0.25 eV (14% of their mean), and the worst by 2.5 eV, which can reverse the change on switching. So such a difference may come from the face that was found, and not from the film or electrode."], "members": [{"member": "Pt(111)", "note": "Its cell has 28 Å², with an electrode strained by up to 2%. It has doubts on a distorted electrode.", "r²SCAN+rVV10": -0.7, "PBEsol": -0.63, "LDA": -0.61, "RPBE": -0.65, "TASK": -0.77}, {"member": "Ti-ended TiN(111)", "note": "Its cell has 28 Å², with an electrode strained by up to 6%. It has doubts on a distorted electrode.", "r²SCAN+rVV10": -0.81, "PBEsol": -0.73, "LDA": -0.71, "RPBE": -0.76, "TASK": -0.88}], "agreement": {"margin": 0.05, "all methods": {"on_each_member's_sign": {"agree": 2, "disagree": 0}, "on_each_pair's_order": {"agree": 1, "disagree": 0}}, "PBEsol against r²SCAN+rVV10": {"on_each_member's_sign": {"agree": 2, "disagree": 0}, "on_each_pair's_order": {"agree": 1, "disagree": 0}, "mean_difference": 0.075, "mean_absolute_difference_as_percent_of_the_mean_size": 9.9, "mean_absolute_difference_in_changes_between_members_as_percent_of_their_mean_size": 9.1}, "LDA against r²SCAN+rVV10": {"on_each_member's_sign": {"agree": 2, "disagree": 0}, "on_each_pair's_order": {"agree": 1, "disagree": 0}, "mean_difference": 0.095, "mean_absolute_difference_as_percent_of_the_mean_size": 12.6, "mean_absolute_difference_in_changes_between_members_as_percent_of_their_mean_size": 9.1}, "RPBE against r²SCAN+rVV10": {"on_each_member's_sign": {"agree": 2, "disagree": 0}, "on_each_pair's_order": {"agree": 1, "disagree": 0}, "mean_difference": 0.05, "mean_absolute_difference_as_percent_of_the_mean_size": 6.6, "mean_absolute_difference_in_changes_between_members_as_percent_of_their_mean_size": 0.0}, "TASK against r²SCAN+rVV10": {"on_each_member's_sign": {"agree": 2, "disagree": 0}, "on_each_pair's_order": {"agree": 1, "disagree": 0}, "mean_difference": -0.07, "mean_absolute_difference_as_percent_of_the_mean_size": 9.3, "mean_absolute_difference_in_changes_between_members_as_percent_of_their_mean_size": 0.0}}}, {"quantity": "the top electrode's effective screening length, in Å", "methods_and_checks": ["Each is a shorted, periodic stack at 0 K, relaxed in r²SCAN+rVV10 in VASP from one domain, with interfaces that the learned potential PET-MAD proposed. The other methods are single points on that structure. The electrodes are strained onto the film, by amounts and in cells that can differ between members. An alloy is one ordered arrangement. A stack with an electrode of pure Fe, Co or Ni has collinear spin, and any other has no spin, even if it's magnetic. A barrier is the distance from the Fermi level to the film's band edge, extrapolated to its outermost cations along the straight line of the electrostatic potential at its middle's atoms, whose slope is the field. In a polar (001) fluorite that line is fitted with a tail from each face, which falls to 31% a plane, so its field is the one that the middle would have without the faces' distortions. The effective screening length is ε₀ times the barrier's change on switching, over the displacement field's. A cubic electrode on a perovskite starts from one registry in both polarities, and otherwise each polarity has its own lowest interfaces. A change in their bonding can outweigh the imperfect screening, and reverse the sign. The barriers' changes on switching also miss our mark. Eight are a mean of 0.7 eV (130%) from measured ones, which is worse than guessing no change. SrRuO₃'s screening length on BaTiO₃ is 2.1 and 3.4 times two measured ones. An electrode twice as thick moved two stacks' changes by 0.05 eV (14 and 10%). Faces of nearly the same energy can have very different barriers, and the search can miss a lower one. Between HfO₂, Hf₀.₅Zr₀.₅O₂ and ZrO₂ on one electrode, beyond the usual shift between those films, 30% of the barriers differed by over 0.25 eV (14% of their mean), and the worst by 2.5 eV, which can reverse the change on switching. So such a difference may come from the face that was found, and not from the film or electrode."], "members": [{"member": "Pt(111)", "note": "Its cell has 28 Å², with an electrode strained by up to 2%. It has doubts on a distorted electrode.", "r²SCAN+rVV10": -0.028}, {"member": "Ti-ended TiN(111)", "note": "Its cell has 28 Å², with an electrode strained by up to 6%. It has doubts on a distorted electrode.", "r²SCAN+rVV10": -0.031}]}, {"quantity": "the built-in voltage, as the top's electron barrier less the bottom's at no displacement field, in V", "methods_and_checks": ["Each is a shorted, periodic stack at 0 K, relaxed in r²SCAN+rVV10 in VASP from one domain, with interfaces that the learned potential PET-MAD proposed. The other methods are single points on that structure. The electrodes are strained onto the film, by amounts and in cells that can differ between members. An alloy is one ordered arrangement. A stack with an electrode of pure Fe, Co or Ni has collinear spin, and any other has no spin, even if it's magnetic. A barrier is the distance from the Fermi level to the film's band edge, extrapolated to its outermost cations along the straight line of the electrostatic potential at its middle's atoms, whose slope is the field. In a polar (001) fluorite that line is fitted with a tail from each face, which falls to 31% a plane, so its field is the one that the middle would have without the faces' distortions. The four built-in voltages that we checked against measurements were a mean of 1.3 V (about 190%) off, and two had the wrong sign. Faces of nearly the same energy can have very different barriers, and the search can miss a lower one. Between HfO₂, Hf₀.₅Zr₀.₅O₂ and ZrO₂ on one electrode, beyond the usual shift between those films, 30% of the barriers differed by over 0.25 eV (14% of their mean), and the worst by 2.5 eV, which can reverse the change on switching. So such a difference may come from the face that was found, and not from the film or electrode."], "members": [{"member": "Pt(111)", "note": "Its cell has 28 Å², with an electrode strained by up to 2%. It has doubts on a distorted electrode.", "r²SCAN+rVV10": -0.86, "PBEsol": -0.79, "LDA": -0.79, "RPBE": -0.79, "TASK": -1.0}, {"member": "Ti-ended TiN(111)", "note": "Its cell has 28 Å², with an electrode strained by up to 6%. It has doubts on a distorted electrode.", "r²SCAN+rVV10": 0.09, "PBEsol": 0.07, "LDA": 0.07, "RPBE": 0.07, "TASK": 0.14}], "agreement": {"margin": 0.05, "all methods": {"on_each_member's_sign": {"agree": 2, "disagree": 0}, "on_each_pair's_order": {"agree": 1, "disagree": 0}}, "PBEsol against r²SCAN+rVV10": {"on_each_member's_sign": {"agree": 2, "disagree": 0}, "on_each_pair's_order": {"agree": 1, "disagree": 0}, "mean_difference": 0.025, "mean_absolute_difference_as_percent_of_the_mean_size": 9.5, "mean_absolute_difference_in_changes_between_members_as_percent_of_their_mean_size": 9.5}, "LDA against r²SCAN+rVV10": {"on_each_member's_sign": {"agree": 2, "disagree": 0}, "on_each_pair's_order": {"agree": 1, "disagree": 0}, "mean_difference": 0.025, "mean_absolute_difference_as_percent_of_the_mean_size": 9.5, "mean_absolute_difference_in_changes_between_members_as_percent_of_their_mean_size": 9.5}, "RPBE against r²SCAN+rVV10": {"on_each_member's_sign": {"agree": 2, "disagree": 0}, "on_each_pair's_order": {"agree": 1, "disagree": 0}, "mean_difference": 0.025, "mean_absolute_difference_as_percent_of_the_mean_size": 9.5, "mean_absolute_difference_in_changes_between_members_as_percent_of_their_mean_size": 9.5}, "TASK against r²SCAN+rVV10": {"on_each_member's_sign": {"agree": 2, "disagree": 0}, "on_each_pair's_order": {"agree": 1, "disagree": 0}, "mean_difference": -0.045, "mean_absolute_difference_as_percent_of_the_mean_size": 20.0, "mean_absolute_difference_in_changes_between_members_as_percent_of_their_mean_size": 20.0}}}, {"quantity": "the energy polarised upwards less downwards, in J/m²", "methods_and_checks": ["Each is a shorted, periodic stack at 0 K, relaxed in r²SCAN+rVV10 in VASP from one domain, with interfaces that the learned potential PET-MAD proposed. The other methods are single points on that structure. The electrodes are strained onto the film, by amounts and in cells that can differ between members. An alloy is one ordered arrangement. A stack with an electrode of pure Fe, Co or Ni has collinear spin, and any other has no spin, even if it's magnetic. These energies have no measured values to be checked against. Faces of nearly the same energy can have very different barriers, and the search can miss a lower one. Between HfO₂, Hf₀.₅Zr₀.₅O₂ and ZrO₂ on one electrode, beyond the usual shift between those films, 30% of the barriers differed by over 0.25 eV (14% of their mean), and the worst by 2.5 eV, which can reverse the change on switching. So such a difference may come from the face that was found, and not from the film or electrode."], "members": [{"member": "Pt(111)", "note": "Its cell has 28 Å², with an electrode strained by up to 2%. It has doubts on a distorted electrode.", "r²SCAN+rVV10": 2.31, "PBEsol": 2.4, "LDA": 2.43, "RPBE": 2.3}, {"member": "Ti-ended TiN(111)", "note": "Its cell has 28 Å², with an electrode strained by up to 6%. It has doubts on a distorted electrode.", "r²SCAN+rVV10": -0.55, "PBEsol": -0.53, "LDA": -0.62, "RPBE": -0.44}], "agreement": {"margin": 0.03, "all methods": {"on_each_member's_sign": {"agree": 2, "disagree": 0}, "on_each_pair's_order": {"agree": 1, "disagree": 0}}, "PBEsol against r²SCAN+rVV10": {"on_each_member's_sign": {"agree": 2, "disagree": 0}, "on_each_pair's_order": {"agree": 1, "disagree": 0}, "mean_difference": 0.055, "mean_absolute_difference_as_percent_of_the_mean_size": 3.8, "mean_absolute_difference_in_changes_between_members_as_percent_of_their_mean_size": 2.4}, "LDA against r²SCAN+rVV10": {"on_each_member's_sign": {"agree": 2, "disagree": 0}, "on_each_pair's_order": {"agree": 1, "disagree": 0}, "mean_difference": 0.025, "mean_absolute_difference_as_percent_of_the_mean_size": 6.6, "mean_absolute_difference_in_changes_between_members_as_percent_of_their_mean_size": 6.6}, "RPBE against r²SCAN+rVV10": {"on_each_member's_sign": {"agree": 2, "disagree": 0}, "on_each_pair's_order": {"agree": 1, "disagree": 0}, "mean_difference": 0.05, "mean_absolute_difference_as_percent_of_the_mean_size": 4.2, "mean_absolute_difference_in_changes_between_members_as_percent_of_their_mean_size": 4.2}}}]}